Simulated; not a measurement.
{"formula": "LaMg16Al12", "space_group": "R3m", "property": "relaxed structure and formation energy", "method": {"name": "r²SCAN", "program": "dft", "known_error": "On alloys and other crystals with few anions or none in our tests, it missed measured formation enthalpies by 0.05 eV per atom and volumes by 1.5% on average. Its competing phases and elements may have used any of our builds. Put on one zero, their energies agreed within 0.13 meV per atom in nine of ten, but about one magnetic run in fifty ended in another state."}, "notes": ["A learned potential took the relaxation's first steps, and DFT finished it. No distortion of lower symmetry was looked for, except any that an order of spins or orbitals brings, so the crystal may be unstable against one.", "The hull is built from a list of measured and predicted phases of these elements, in the same method. Most of those were relaxed by a learned potential and then loosely by DFT, which in a few left the potential's cell as it was.", "The states at the Fermi level are averaged over about 0.1 eV.", "A label such as Mg1 counts that element's sites, in the structure's order.", "The formation energy is relative to double hcp La, hcp Mg and fcc Al.", "The relaxed crystal is itself among the listed phases, one from the Materials Project."], "structure": {"cell": {"a": 15.052, "c": 8.977}, "sites": [["La", "3a", 0, 0, 0.0008], ["Mg", "3a", 0, 0, 0.3797], ["Mg", "9b", 0.1337, 0.8663, 0.9242], ["Mg", "9b", 0.2186, 0.7814, 0.1567], ["Mg", "9b", 0.2222, 0.7778, 0.5381], ["Mg", "18c", 0.0062, 0.3072, 0.6799], ["Al", "9b", 0.0615, 0.9385, 0.6814], ["Al", "9b", 0.1207, 0.8793, 0.4405], ["Al", "18c", 0.1506, 0.4817, 0.8584]], "relaxed_in": "r²SCAN", "before_relaxation": {"source": "a calculated one from the Alexandria database", "space_group": "R3m", "cell": {"a": 15.154, "c": 9.016}, "sites": [["La", "3a", 0, 0, 0], ["Mg", "3a", 0, 0, 0.3797], ["Mg", "9b", 0.1339, 0.8661, 0.9246], ["Mg", "9b", 0.2191, 0.7809, 0.1568], ["Mg", "9b", 0.2219, 0.7781, 0.5374], ["Mg", "18c", 0.0062, 0.3066, 0.6791], ["Al", "9b", 0.0614, 0.9386, 0.6813], ["Al", "9b", 0.1206, 0.8794, 0.4408], ["Al", "18c", 0.1508, 0.4814, 0.8585]]}}, "values": {"formation_energy_eV_per_atom": -0.063, "energy_above_hull_meV_per_atom": 18, "cohesive_energy_eV_per_atom": 2.63, "band_gap_eV": 0.0, "states_at_fermi_level_per_eV_per_atom": 0.3, "unenhanced_sommerfeld_coefficient_mJ_per_K2_per_mol_of_atoms": 0.71, "density_g_per_cm3": 2.41, "volume_Å3_per_atom": 20.24, "magnetic_order": "none", "dimensions_of_bonding": 3, "is_polar": true, "nearest_neighbours_Å": {"Al–Al": 2.66, "Mg–Al": 2.79, "Mg–Mg": 3.04, "La–Mg": 3.12}, "neighbours": {"La": "7 Mg (3 at 3.12, 1 at 3.40 and 3 at 3.55 Å) and 9 Al (6 at 3.26 and 3 at 3.29 Å)", "Mg1": "12 Al (3 at 3.15, 3 at 3.19 and 6 at 3.24 Å), 3 Mg at 3.15 Å and 1 La at 3.40 Å", "Mg2": "5 Al (1 at 2.88, 2 at 3.00 and 2 at 3.16 Å), 7 Mg at 3.04 to 3.27 Å and 1 La at 3.55 Å", "Mg3": "7 Mg at 3.04 to 3.52 Å and 6 Al (2 at 3.06, 2 at 3.10 and 2 at 3.11 Å)", "Mg4": "5 Al (1 at 2.79, 2 at 3.04 and 2 at 3.22 Å), 7 Mg at 3.09 to 3.42 Å and 1 La at 3.12 Å", "Mg5": "5 Al at 2.91 to 3.27 Å and 8 Mg at 3.06 to 3.52 Å", "Al1": "3 Al (1 at 2.66 and 2 at 2.78 Å), 8 Mg at 2.88 to 3.27 Å and 1 La at 3.29 Å [distorted icosahedron]", "Al2": "3 Al (1 at 2.66 and 2 at 2.75 Å) and 8 Mg at 2.79 to 3.21 Å", "Al3": "3 Al (1 at 2.72, 1 at 2.75 and 1 at 2.82 Å), 7 Mg at 2.91 to 3.24 Å and 1 La at 3.26 Å"}, "lowest_mixture_of_other_formulas": [{"formula": "Mg3Al2", "space_group": "P4_132", "share_of_atoms": 0.776, "formation_energy_eV_per_atom": -0.018, "structure_is_from": "OQMD"}, {"formula": "LaAl3", "space_group": "P6_3/mmc", "share_of_atoms": 0.138, "formation_energy_eV_per_atom": -0.481, "structure_is_from": "the Materials Project"}, {"formula": "Mg", "share_of_atoms": 0.086}], "energy_above_that_mixture_meV_per_atom": 18}, "notes_on_the_results": {"notes": ["Another structure of this formula, one from the Materials Project in space group I-43m, lies 6 meV per atom below the crystal. That structure has a formation energy of −0.069 eV per atom and 20.2 Å³ per atom, and is listed with 29 atoms in its primitive cell. On its own mesh of k-points, that structure's gap is zero in r²SCAN.", "No moments survive from a start with parallel spins."]}, "run_times": {"relaxation_and_ground_state": ["The learned potential PET-MAD, first guess at the structure, which DFT may not use (29 atoms): 12 s on 4 vCPUs (Intel Xeon).", "r²SCAN single point, 2 runs (29 atoms): 26 s (4×4×4 k-mesh, light settings) and 49 s (3×3×3 k-mesh, spin-polarised) on 4 vCPUs (Intel Xeon).", "r²SCAN single point, 2 runs (29 atoms): 27 s (175 k-points) and 28 s (4×4×4 k-mesh, spin-polarised, light settings) on 16 vCPUs (Intel Xeon).", "r²SCAN relaxation (29 atoms, 4×4×4 k-mesh, 5 steps): 11 s on 16 vCPUs (AMD EPYC).", "r²SCAN single point with band energies (29 atoms, 5×5×5 k-mesh, bands at 66 k-points): 51 s on 16 vCPUs (Intel Xeon).", "Together these used 37 vCPU-minutes."]}}